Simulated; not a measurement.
{"formula": "Ba2YOsO6", "space_group": "Fm-3m", "property": "Mössbauer parameters", "of": {"nucleus": "189Os"}, "method": {"name": "r²SCAN", "program": "dft", "known_error": "These runs use the DFT code's usual PAW data, as the ground state did."}, "notes": ["The parameters are for atoms at rest. Velocities are for the γ ray of 36.2 keV. The coupling is eQVzz, for the ground level's tabulated quadrupole moment Q of +860 mb (Stone, IAEA, INDC(NDS)-0833, 2021).", "The hyperfine field rests on the calculated magnetic order, leaves out its orbital and dipolar parts, which can be as large, and isn't given as a value. It has hardly been tested at this nucleus, and may be several times off.", "The isomer shift is against a source of ¹⁸⁹Ir, from the density at the nucleus by a straight line that is fitted to the measured shifts of 5 sites. So few sites, none of them in an alloy, make the known error itself unsure, and three of them are complex ions, which we calculated in salts of our own choice. We haven't compared this nucleus's calculated couplings with measured ones.", "Spin–orbit coupling is left out, which can move the gradients at and beside Os. In our tests it moved some heavy elements' by next to nothing, and Bi's in Bi₂Se₃ by over half.", "The gradients are those of the magnetic state, whose order, uneven filling of the orbitals or slight distortion can give a site a gradient or an asymmetry that the structure's symmetry forbids.", "The gradient at Os depends on how its open d shell is filled, which spin–orbit coupling, left out here, can change. In our tests on four salts of Fe with nearly degenerate d orbitals, the splittings were mostly 1.6 to 3 times too large.", "The remaining notes are on the crystal's structure and ground state.", "The magnetic orders were compared without spin–orbit coupling, which is strong on Os, and can change which is lowest.", "r²SCAN can choose the wrong magnetic order, or give one to a crystal that really has none."], "caution": "The crystal's structure or ground state is in some doubt; see the notes after the results.", "values": {"sites": {"Os": {"isomer_shift_mm_per_s": -0.16, "quadrupole_coupling_mm_per_s": -0.11, "Vzz_1e21_V_per_m2": -0.153, "asymmetry": 0, "Vzz_axis": "along ⟨100⟩ (towards a neighbouring O)", "contact_hyperfine_field_T": null}}}, "structure": {"cell": {"a": 8.372}, "sites": [["Ba", "8c", 0.25, 0.25, 0.25], ["Y", "4a", 0, 0, 0], ["Os", "4b", 0.5, 0.5, 0.5], ["O", "24e", 0.2653, 0, 0]], "relaxed_in": "r²SCAN", "starting_structure": "a calculated one from the Materials Project"}, "ground_state": {"method": "r²SCAN", "program": "dft", "energy_above_hull_meV_per_atom": 0, "magnetic_order": "antiferromagnetic"}, "notes_on_the_results": {"notes": ["At Os the calculation gives a contact hyperfine field of size 104.1 T.", "By Löwdin's projections in the DFT code, Os's d orbitals hold 5.70 electrons, and dxy + dx²−y² − (dxz + dyz)/2 − dz² is 0.00, with z along the axis of Vzz. These counts move charge from anions to cations, so they compare only between sites with like neighbours, and to about 0.03 electron. A positive imbalance makes Vzz more positive, but uneven p orbitals, which aren't counted, often outweigh it.", "The structure's symmetry would allow no gradient at Os, but the magnetic order, or a distortion too slight to be shown, breaks that symmetry.", "The remaining notes are on the crystal's structure and ground state.", "Without a U, the gap in r²SCAN of a compound with moments on an open d shell can be several times too narrow."]}, "run_times": {"this_property": ["r²SCAN single point with electric field gradients (20 atoms, 150 k-points, spin-polarised): 56 s on 4 vCPUs (Intel Xeon).", "r²SCAN single point (20 atoms, 150 k-points, spin-polarised): 18 s on 16 vCPUs (AMD EPYC).", "Together these used 8.5 vCPU-minutes."]}}